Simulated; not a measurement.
{"formula": "Ti2TaPt5", "space_group": "Ibam", "property": "plasma frequency and Fermi velocity", "method": {"name": "r²SCAN", "program": "The DFT code and BoltzTraP2 26.3.1", "known_error": "In our tests on 28 metals, its plasma frequencies missed the measured ones by 13% in the median and were mostly too high, most of all in the magnets Fe and FeSn, at 1.7 and 2.6 times the measured."}, "notes": ["BoltzTraP2 interpolated the bands from 2547 irreducible k-points. The sums over the Fermi surface are at 300 K, without spin–orbit coupling. The plasma frequency is Drude's, unscreened. All electrons are taken to have one mean free path λ, which isn't calculated. Correlations that make electrons heavier are left out."], "values": {"plasma_frequency_eV": 2.4, "rms_fermi_velocity_1e5_m_per_s": 2.96, "resistivity_times_mean_free_path_1e-16_ohm_m2": 27.7, "lowest_plasma_frequency_eV": 2.05, "highest_plasma_frequency_eV": 2.74, "resistivity_times_mean_free_path_along_best_axis_1e-16_ohm_m2": 21.0, "resistivity_times_mean_free_path_along_worst_axis_1e-16_ohm_m2": 38.0}, "structure": {"cell": {"a": 5.51, "b": 11.127, "c": 8.203}, "sites": [["Ti", "8j", 0.2045, 0.3547, 0], ["Ta", "4a", 0, 0, 0.25], ["Pt", "4b", 0.5, 0, 0.25], ["Pt", "8g", 0, 0.2419, 0.25], ["Pt", "8j", 0.2172, 0.1069, 0]], "relaxed_in": "r²SCAN", "starting_structure": "a calculated one, made by putting other elements into a structure from the Materials Project or the Crystallography Open Database and relaxing it with the learned potential PET-OMat"}, "ground_state": {"method": "r²SCAN", "program": "dft", "energy_above_hull_meV_per_atom": 28, "magnetic_order": "none"}, "notes_on_the_results": {"notes": ["The plasma frequency is 2.74 eV along c, 2.36 along a and 2.05 along b, with a root mean square of 2.40. On their own k-mesh, these sums have 0.39 states per eV and atom at the Fermi level.", "The resistivity times λ is 21.0 × 10⁻¹⁶ Ω m² along c, 29.2 along a and 38.0 along b, with a harmonic mean of 27.7."]}, "run_times": {"this_property": ["r²SCAN single point with band energies, 13 runs (16 atoms, 192 k-points): from 10 s (bands at 54 k-points) to 50 s (bands at 637 k-points) on 16 vCPUs (AMD EPYC), summing to 7.0 min.", "BoltzTraP2, band interpolation and Boltzmann transport, 5 runs (16 atoms, 10 bands): from 3 s (54 irreducible k-points) to 33 s (2,547 irreducible k-points) on 4 vCPUs (Intel Xeon), summing to 47 s.", "Together these used 1.9 vCPU-hours."]}}